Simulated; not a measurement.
{"formula": "C15H26O3S", "space_group": "P1", "property": "spin–orbit splittings at the band edges", "method": {"name": "r²SCAN with spin–orbit coupling", "program": "dft", "known_error": "In our tests on 11 semiconductors with no atom heavier than tellurium, r²SCAN's split-off energies were typically 5% under the measured ones (in Carrier and Wei, arXiv:cond-mat/0403409), while its gaps are usually too narrow, and its spin splittings have had only one test against measurement (Sakano et al., arXiv:1205.3005)."}, "notes": ["The bands, and so the gap, were made self-consistent with spin–orbit coupling, with no atom moved.", "Coordinates of k are in the reciprocal axes of the conventional cell.", "The remaining notes are on the crystal's structure and ground state.", "In a crystal of molecules, the gap in r²SCAN+rVV10 was typically 35 to 45% narrower than by G₀W₀ in our tests."], "caution": "The crystal's structure or ground state is in some doubt; see the notes after the results.", "structure": {"cell": {"a": 5.3, "b": 6.236, "c": 11.814, "alpha": 85.74, "beta": 91.07, "gamma": 66.35}, "sites": [["C", "1a", 0, 0, 0], ["C", "1a", -0.0325, 0.2079, 0.0698], ["C", "1a", -0.0108, 0.2473, 0.6821], ["C", "1a", 0.0968, 0.8268, 0.7481], ["C", "1a", 0.0963, 0.0593, 0.7826], ["C", "1a", 0.1578, 0.9378, 0.5445], ["C", "1a", 0.1572, 0.1696, 0.578], ["C", "1a", 0.265, 0.7485, 0.6439], ["C", "1a", 0.4561, 0.626, 0.2664], ["C", "1a", 0.5158, 0.2109, 0.3243], ["C", "1a", 0.4803, 0.4468, 0.3658], ["C", "1a", 0.7217, 0.301, 0.1446], ["C", "1a", 0.6988, 0.5324, 0.1904], ["C", "1a", 0.7537, 0.1207, 0.2451], ["C", "1a", 0.9145, 0.1401, 0.8825], ["H", "1a", -0.0509, 0.0829, 0.2923], ["H", "1a", -0.0535, 0.9639, 0.5185], ["H", "1a", -0.0054, 0.4109, 0.7075], ["H", "1a", 0.2131, 0.8707, 0.0047], ["H", "1a", 0.1559, 0.1916, 0.1154], ["H", "1a", 0.1794, 0.692, 0.8195], ["H", "1a", 0.0745, 0.3064, 0.5073], ["H", "1a", 0.2605, 0.5835, 0.6204], ["H", "1a", 0.2649, 0.6669, 0.2156], ["H", "1a", 0.2824, 0.8813, 0.471], ["H", "1a", 0.3247, 0.2297, 0.2791], ["H", "1a", 0.3696, 0.148, 0.5972], ["H", "1a", 0.4552, 0.4481, 0.0173], ["H", "1a", 0.4732, 0.8803, 0.8522], ["H", "1a", 0.2987, 0.5128, 0.4166], ["H", "1a", 0.4811, 0.7121, 0.6653], ["H", "1a", 0.4435, 0.7909, 0.2973], ["H", "1a", 0.5507, 0.0803, 0.3966], ["H", "1a", 0.677, 0.6622, 0.1194], ["H", "1a", 0.6972, 0.1855, 0.859], ["H", "1a", 0.7675, 0.9565, 0.2131], ["H", "1a", 0.6582, 0.4223, 0.4224], ["H", "1a", 0.8651, 0.912, 0.0241], ["H", "1a", 0.7728, 0.2818, 0.6621], ["H", "1a", 0.8821, 0.8527, 0.73], ["H", "1a", 0.8919, 0.4997, 0.2385], ["O", "1a", 0.3693, 0.0358, 0.8126], ["O", "1a", 0.4741, 0.3341, 0.0815], ["O", "1a", 0.6357, 0.5989, 0.9252], ["S", "1a", 0.9264, 0.4056, 0.9372]], "relaxed_in": "r²SCAN+rVV10", "starting_structure": "a measured one from the Crystallography Open Database"}, "values": {"r²SCAN_gap_without_the_coupling_eV": 4.76, "r²SCAN_gap_with_the_coupling_eV": 4.76, "valence_top_at": "zone-boundary point k = (0.5, 0.5, 0)", "conduction_bottom_at": "zone-boundary point k = (0, 0.5, 0.5)", "valence_spin_splitting_meV": 0, "valence_spin_splitting_coefficient_α_eV_Å": "under 0.05", "conduction_spin_splitting_meV": 0, "conduction_spin_splitting_coefficient_α_eV_Å": "under 0.05"}, "ground_state": {"method": "r²SCAN+rVV10", "program": "dft", "energy_above_hull_meV_per_atom": 114, "magnetic_order": "none"}, "notes_on_the_results": {"notes": ["Without the coupling, neither edge is a threefold level that lies clear of the other bands, so no split-off energy is given.", "Spins at the valence edge: the band's two branches lie within 1 meV of each other. Near the zone-boundary point k = (0.5, 0.5, 0) they have no splitting that is linear in k, or one with a coefficient under 0.05 eV Å.", "Spins at the conduction edge: the band's two branches lie within 1 meV of each other. Near the zone-boundary point k = (0, 0.5, 0.5) they have no splitting that is linear in k, or one with a coefficient under 0.05 eV Å. The fit gives about 0.013, which is too small to be resolved here.", "The remaining notes are on the crystal's structure and ground state.", "The crystal's relaxation moved far from the starting structure.", "Its volume ends 8% smaller than in the measured structure from which it began. The calculation leaves out thermal and zero-point expansion."]}, "run_times": {"this_property": ["r²SCAN single point, 2 runs (45 atoms): 11 s (32 k-points) and 25 s (126 k-points) on 16 vCPUs (AMD EPYC).", "r²SCAN single point with band energies, 3 runs (45 atoms, 32 k-points): from 17 s (bands at 45 k-points) to 23 s (bands at 134 k-points) on 16 vCPUs (AMD EPYC), summing to 62 s.", "r²SCAN+SOC single point with band energies (45 atoms, 32 k-points, with a search for the band edges over many further k-points): 1.7 min on 16 vCPUs (AMD EPYC).", "Together these used 53 vCPU-minutes."]}}